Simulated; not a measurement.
{"formula": "BaY2O4", "space_group": "Pnma", "property": "point defect", "of": {"defect": "K on Ba's site"}, "method": {"name": "DD-RSH-CAM supercell at one k-point, with the atoms relaxed from where r²SCAN left them after a search in PBEsol, and corrected for its size, with r²SCAN's changes of energy in a larger supercell of 168 atoms", "program": "VASP 6.6.1, with our DFT code for the band gap and the permittivities, and pydefect 0.10.1 for the correction", "known_error": "Four deep acceptors' levels were 0.4 to 1.2 eV deeper than measured; those tests had no larger supercell and no relaxation in the hybrid."}, "notes": ["Charges from +1 to −1 were calculated, in a supercell of 84 atoms whose images lie 10.4 Å apart. There, at one mean-value k-point, away from Γ, VASP relaxed 25 defect structures with PBEsol, and then, with r²SCAN, the best at each charge that the defect held. A relaxation stops, often at its first step in the second functional, once it is predicted to gain under 4 meV more in the first or 8 meV in the second, and that gain is counted. One that runs out of steps may have up to 50 meV left. The size correction (after Kumagai and Oba) uses a static permittivity of 17.5 to 18.7 by axis.", "This K has no valence electron left to give once the defect's charge is −1, so at +1 the further holes are on the host's atoms. Only the nearest neighbours are listed, so longer bonds may be left out.", "In our tests on nine oxides of Zn, Cd or main-group metals, DD-RSH-CAM's gap was always wider than the measured one, by 0.7 eV on average. So this gap may be too wide, and levels may lie nearer one edge or both than is given.", "The remaining notes are on the crystal's structure and ground state.", "The gap in r²SCAN is typically 20 to 30% too narrow, by our tests."], "caution": "Some of these results are doubtful; see the notes after them.", "values": {"host_band_gap_eV": 6.17, "stable_charges": [1, -1], "further_charges_may_be_stable": true, "transition_levels": [{"charges": "+1/-1", "above_valence_band_eV": 1.61, "below_conduction_band_eV": 4.56}]}, "structure": {"cell": {"a": 10.412, "b": 3.455, "c": 12.127}, "sites": [["Ba", "4c", 0.2468, 0.25, 0.1491], ["Y", "4c", 0.0735, 0.25, 0.3889], ["Y", "4c", 0.078, 0.25, 0.8911], ["O", "4c", 0.0709, 0.25, 0.5742], ["O", "4c", 0.2906, 0.25, 0.8405], ["O", "4c", 0.384, 0.25, 0.5183], ["O", "4c", 0.4813, 0.25, 0.283]], "relaxed_in": "r²SCAN", "starting_structure": "a calculated one from the Materials Project"}, "ground_state": {"method": "r²SCAN", "program": "our DFT code", "energy_above_hull_meV_per_atom": 0, "magnetic_order": "none"}, "notes_on_the_results": {"notes": ["VASP then relaxed the perfect cell and three of the defect's structures in DD-RSH-CAM, on the same lattice. The perfect cell's atoms moved by up to 0.04 Å, which gained 0.11 eV, and the defect's structures were given the same moves beforehand. The valence-band top is the perfect cell's highest level, moved by r²SCAN's step from its k-point to the true top. The gap of 6.17 eV is DD-RSH-CAM's by our DFT code on r²SCAN's structure, plus the 0.01 eV by which relaxing widened it at the cell's k-point. DD-RSH-CAM's share of exact exchange falls from 100% at short range to 25% at long range, which is the inverse of the crystal's electronic permittivity, and is half way between at 0.3 Å.", "With r²SCAN, VASP also relaxed the states that are stable or nearly so in a larger supercell, of 168 atoms whose images lie 14.7 Å apart, and corrected them likewise. That changed their energies by −0.07 eV at +1, −0.03 eV at 0 and −0.03 eV at −1. DD-RSH-CAM wasn't run in that cell, and its energies at those charges are given the same changes.", "As the Fermi level rises through the gap, the defect's charge goes from +1 to −1. (+1/−1) lies 1.61 eV above the valence-band top and 4.56 eV below the conduction-band bottom. It takes more than one electron at once, but there the charge 0 lies 0.09 eV higher, so near that a negative U isn't shown.", "Counting from the valence-band top, the study from r²SCAN's energies, in HSE06's gap of 4.8 eV, has (+1/0) unsettled at 0.28 eV; (0/−1) at 0.75 eV. That puts (0/−1) 4.09 eV below HSE06's conduction-band bottom. That study's energy at a charge of 0 isn't plain r²SCAN's, whose self-interaction tends to spread a carrier. The trapped hole's energy is taken from its orbital, as calculated in the same structure without that carrier.", "At a charge of −1, it has 8 O at 2.78 to 3.01 Å, 2 Y at 3.36 Å and 2 Ba at 3.37 Å, where Ba had 8 O at 2.71 to 2.93 Å, 2 Y at 3.42 Å and 2 Ba at 3.46 Å. At a charge of +1, it has 8 O at 2.52 to 2.98 Å, where Ba had 8 O at 2.71 to 2.93 Å, and one O atom has moved 1.5 Å off its site, and two O have formed a bond of 1.47 Å.", "The defect's own relaxation in DD-RSH-CAM gained 0.11 eV at +1, 0.07 eV at 0 and 0.01 eV at −1. With self-interaction taken out, the study in r²SCAN traps a hole 0.75 eV from the valence-band top, at a charge of 0. Methods can differ by half an eV or more on such a carrier, even on one structure.", "The following capture's numbers are only for information, and aren't settled, since one of its two states isn't counted as stable. At a charge of 0 the defect can capture an electron from the conduction-band bottom, which frees 4.65 eV. The atoms then move, by 3.4 amu^½ Å in mass-weighted distance, and give 1.44 eV to phonons, so the emission peaks at 3.21 eV. Of that relaxation, 0.31 eV is the correction for the cell's size, mostly for the ions' polarisation beyond it. The motion and its forces are only those within the cell. By the forces that set off that motion, the phonons' mean energy is 48 meV, and so the Huang–Rhys factor is 30. That makes the band 0.62 eV wide at half its height in the cold, and 0.73 eV at 300 K. The two states' parabolas cross 1.8 eV up, which is the classical barrier to capture without light. Any error in DD-RSH-CAM's gap passes into these energies. This capture is at the level (0/−1), 1.52 eV above the valence-band top and 4.65 eV below the conduction-band bottom. That isn't among the levels above, since the state at a charge of 0 misses being stable by 0.09 eV where it comes nearest. In that state, with one unpaired electron and 69% of the atoms' spin on one O, it has 8 O at 2.76 to 3.02 Å, 1 Y at 3.34 Å and 1 Ba at 3.35 Å, where Ba had 8 O at 2.71 to 2.93 Å, 1 Y at 3.42 Å and 1 Ba at 3.46 Å.", "The remaining notes are on the crystal's structure and ground state.", "Learned potentials relaxed some other structures of this formula and put them higher, and DFT didn't calculate them, so one may still be lower."]}, "run_times": {"this_property": ["Our DFT code, r²SCAN DFPT permittivity and Born charges with their ground state (28 atoms, 24 k-points, further k-points of its own for the field's response): 86 s on 4 vCPUs (Intel Xeon 6975P-C).", "Our DFT code, RPA@r²SCAN dielectric matrix at one q-point with its ground state (28 atoms, 3 k-points, 1,820 empty bands, 150 eV screening cutoff): 50 s on 16 vCPUs (AMD EPYC).", "Our DFT code, DD-RSH-CAM single point (28 atoms, 12 k-points): 3.8 min on 16 vCPUs (Intel Xeon).", "Our DFT code, DD-RSH-CAM's screened stand-in single point with band energies (28 atoms, 12 k-points, bands at 4 k-points): 1.9 min on 16 vCPUs (AMD EPYC).", "Our DFT code, r²SCAN single point (28 atoms, 24 k-points): 22 s on 4 vCPUs (Intel Xeon 6975P-C).", "Our DFT code, HSE06 single point with band energies (28 atoms, 12 k-points, bands at 4 k-points): 2.0 min on 16 vCPUs (AMD EPYC).", "Our DFT code, r²SCAN single point with band energies (28 atoms, 48 k-points, bands at 4 k-points): 22 s on 4 vCPUs (Intel Xeon 6975P-C).", "Our DFT code, r²SCAN DFPT Γ-point phonons, permittivity and Born charges with their ground state (28 atoms, 24 k-points, further k-points of its own for the field's response): 56 s on 16 vCPUs (AMD EPYC).", "pydefect, finite-size charge corrections, 37 runs: 2 to 6 s each on 4 vCPUs, summing to 98 s.", "Its runs, timed or not, include those on the perfect crystal, and the semilocal search for the defect's structures."]}}